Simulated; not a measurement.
{"formula": "Fe3CoPt6", "space_group": "P2_1/m", "property": "relaxed structure and formation energy", "method": {"name": "r²SCAN", "program": "our DFT code", "known_error": "On magnetic metals in our tests, it missed measured formation enthalpies by 0.08 eV per atom and volumes by 2% on average. Its competing phases and elements may have used any of our builds. Put on one zero, their energies agreed within 0.13 meV per atom in nine of ten, but about one magnetic run in fifty ended in another state."}, "notes": ["A learned potential took the relaxation's first steps, and DFT finished it. No distortion of lower symmetry was looked for, except any that an order of spins or orbitals brings, so the crystal may be unstable against one.", "The values with spin–orbit coupling rest on a further run, with no atom moved and the spins started along c. All the others leave it out. In our tests on six compounds, our DFT code and VASP differed by 0.01 eV per atom on average in the coupling's effect on the formation energy.", "The hull is built from a list of measured and predicted phases of these elements, in the same method. Most of those were relaxed by a learned potential and then loosely by DFT, which in a few left the potential's cell as it was.", "In our tests the cohesive energies of 22 transition metals missed by 0.4 eV per atom on average, and a compound carries its elements' errors in proportion.", "The states at the Fermi level are averaged over about 0.1 eV.", "A label such as Fe1 counts that element's sites, in the structure's order.", "The formation energy is relative to ferromagnetic bcc Fe, ferromagnetic fcc Co (lower in r²SCAN than its usual form) and fcc Pt.", "Our list of phases has no other structure of this formula, so none was compared.", "r²SCAN puts the magnetic metals Cr, Fe and Co too low in energy beside many of their compounds, so one that has been made can seem unstable, most of all where that element is among its competing phases. In our tests, the formation energies of CoSb, Co₂P, Zr₂Co, HfCo₂, FeGe, FeSi and Cr₃Si lay about 0.1 to 0.2 eV per atom above measured ones, but those of Pt's alloys with Cr or Fe (CrPt₃, FePt, FePt₃ and Fe₃Pt) lay about as far below.", "r²SCAN can give a metal moments that are too large, or that the real one lacks, and can choose the wrong order."], "values": {"formation_energy_eV_per_atom": -0.257, "energy_above_hull_meV_per_atom": 47, "cohesive_energy_eV_per_atom": 5.54, "band_gap_eV": 0.0, "states_at_fermi_level_per_eV_per_atom": 0.51, "unenhanced_sommerfeld_coefficient_mJ_per_K2_per_mol_of_atoms": 1.21, "density_g_per_cm3": 16.39, "volume_Å3_per_atom": 14.15, "magnetic_order": "ferromagnetic", "kind_of_order_is_decided_in_this_method": true, "net_moment_μB_per_formula_unit": 14.38, "formation_energy_with_spin_orbit_eV_per_atom": -0.241, "band_gap_with_spin_orbit_eV": 0.0, "states_at_fermi_level_with_spin_orbit_per_eV_per_atom": 0.53, "dimensions_of_bonding": 3, "is_polar": false, "nearest_neighbours_Å": {"Co–Pt": 2.59, "Fe–Pt": 2.61, "Pt–Pt": 2.71}, "neighbours": {"Fe1": "8 Pt at 2.61 to 2.79 Å, 1 Co at 2.66 Å and 3 Fe (2 at 2.73 and 1 at 2.83 Å) [anticuboctahedron]", "Fe2": "11 Pt at 2.69 to 2.80 Å and 1 Fe at 2.83 Å [anticuboctahedron]", "Fe3": "9 Pt at 2.64 to 2.79 Å, 1 Co at 2.73 Å and 2 Fe at 2.73 Å [anticuboctahedron]", "Co": "8 Pt at 2.59 to 2.82 Å, 2 Fe at 2.66 and 2.73 Å and 2 Co at 2.67 Å [anticuboctahedron]", "Pt1 and Pt2": "3 Co at 2.59 to 2.68 Å, 4 Fe at 2.61 to 2.78 Å and 5 Pt at 2.73 to 2.83 Å [anticuboctahedron]", "Pt3": "5 Fe (2 at 2.68, 2 at 2.70 and 1 at 2.72 Å), 6 Pt at 2.71 to 2.79 Å and 1 Co at 2.82 Å [anticuboctahedron]", "Pt4": "8 Pt at 2.71 to 2.83 Å and 4 Fe (1 at 2.72, 2 at 2.73 and 1 at 2.79 Å) [anticuboctahedron]", "Pt5": "4 Fe (1 at 2.65, 2 at 2.71 and 1 at 2.80 Å), 1 Co at 2.68 Å and 7 Pt at 2.71 to 2.77 Å [anticuboctahedron]", "Pt6": "7 Fe at 2.69 to 2.79 Å and 5 Pt at 2.71 to 2.77 Å [anticuboctahedron]"}, "lowest_mixture_of_other_formulas": [{"formula": "FePt3", "space_group": "Pm-3m", "share_of_atoms": 0.4, "formation_energy_eV_per_atom": -0.297, "structure_is_from": "the Materials Project"}, {"formula": "FeCoPt2", "space_group": "P4/mmm", "share_of_atoms": 0.4, "formation_energy_eV_per_atom": -0.293, "structure_is_from": "OQMD"}, {"formula": "FePt", "space_group": "P4/mmm", "share_of_atoms": 0.2, "formation_energy_eV_per_atom": -0.341, "structure_is_from": "the Materials Project"}], "energy_above_that_mixture_meV_per_atom": 47}, "structure": {"cell": {"a": 7.238, "b": 4.391, "c": 9.461, "beta": 109.74}, "sites": [["Fe", "2e", 0.094, 0.25, 0.2384], ["Fe", "2e", 0.2945, 0.25, 0.0289], ["Fe", "2e", 0.6954, 0.25, 0.6271], ["Co", "2e", 0.9037, 0.25, 0.435], ["Pt", "2e", 0.0829, 0.25, 0.7228], ["Pt", "2e", 0.2875, 0.25, 0.5271], ["Pt", "2e", 0.4905, 0.25, 0.3297], ["Pt", "2e", 0.4985, 0.25, 0.8344], ["Pt", "2e", 0.7057, 0.25, 0.1391], ["Pt", "2e", 0.8961, 0.25, 0.9293]], "relaxed_in": "r²SCAN", "before_relaxation": {"source": "a calculated one from the Alexandria database", "space_group": "P2_1/m", "cell": {"a": 7.262, "b": 4.413, "c": 9.488, "beta": 109.31}, "sites": [["Fe", "2e", 0.0997, 0.25, 0.2371], ["Fe", "2e", 0.2952, 0.25, 0.0315], ["Fe", "2e", 0.6966, 0.25, 0.6295], ["Co", "2e", 0.9046, 0.25, 0.4344], ["Pt", "2e", 0.0824, 0.25, 0.7218], ["Pt", "2e", 0.2863, 0.25, 0.5268], ["Pt", "2e", 0.4942, 0.25, 0.3323], ["Pt", "2e", 0.4995, 0.25, 0.8359], ["Pt", "2e", 0.7096, 0.25, 0.1395], ["Pt", "2e", 0.8973, 0.25, 0.9289]]}}, "run_times": {"relaxation_and_ground_state": ["The learned potential PET-OMat, first guess at the structure, which DFT may not use (20 atoms): 8 s on 4 vCPUs (AMD EPYC).", "Our DFT code, r²SCAN single point (20 atoms, 36 k-points, spin-polarised): 61 s on 4 vCPUs (Intel Xeon).", "Our DFT code, r²SCAN single point, 48 runs: from 17 s (20 atoms, 120 k-points, light settings) to 2.6 min (40 atoms, 60 k-points, spin-polarised, light settings) on 16 vCPUs (Intel Xeon), summing to 44 min.", "Our DFT code, r²SCAN relaxation, 3 runs (spin-polarised): from 54 s (20 atoms, 140 k-points, 6 steps) to 2.2 min (40 atoms, 84 k-points, 5 steps) on 16 vCPUs (Intel Xeon), summing to 5.2 min.", "Our DFT code, r²SCAN single point with band energies, 2 runs (20 atoms, 320 k-points, bands at 117 k-points, spin-polarised): 1.8 to 2.5 min each on 16 vCPUs (Intel Xeon).", "Our DFT code, r²SCAN single point with density of states (20 atoms, 72 k-points, 576-point k-mesh for the density of states, spin-polarised): 81 s on 16 vCPUs (Intel Xeon).", "Our DFT code, r²SCAN+SOC single point with density of states (20 atoms, 72 k-points, 576-point k-mesh for the density of states): 5.8 min on 16 vCPUs (Intel Xeon).", "Together these used 16 vCPU-hours."]}}